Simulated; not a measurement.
{"formula": "MnCoRh2", "space_group": "P4/mmm", "property": "relaxed structure and formation energy", "method": {"name": "r²SCAN", "program": "dft", "known_error": "On magnetic metals in our tests, it missed measured formation enthalpies by 0.08 eV per atom and volumes by 2% on average. Its competing phases and elements may have used any of our builds. Put on one zero, their energies agreed within 0.13 meV per atom in nine of ten, but about one magnetic run in fifty ended in another state."}, "notes": ["A learned potential took the relaxation's first steps, and DFT finished it. No distortion of lower symmetry was looked for, except any that an order of spins or orbitals brings, so the crystal may be unstable against one.", "The hull is built from a list of measured and predicted phases of these elements, in the same method. Most of those were relaxed by a learned potential and then loosely by DFT, which in a few left the potential's cell as it was.", "In our tests the cohesive energies of 22 transition metals missed by 0.4 eV per atom on average, and a compound carries its elements' errors in proportion.", "The states at the Fermi level are averaged over about 0.1 eV.", "The formation energy is relative to antiferromagnetic δ-Mn (lower in r²SCAN than its usual form), ferromagnetic fcc Co (lower in r²SCAN than its usual form) and fcc Rh.", "Our list of phases has no other structure of this formula, so none was compared.", "r²SCAN puts the magnetic metals Cr, Fe and Co too low in energy beside many of their compounds, so one that has been made can seem unstable, most of all where that element is among its competing phases. In our tests, the formation energies of CoSb, Co₂P, Zr₂Co, HfCo₂, FeGe, FeSi and Cr₃Si lay about 0.1 to 0.2 eV per atom above measured ones, but those of Pt's alloys with Cr or Fe (CrPt₃, FePt, FePt₃ and Fe₃Pt) lay about as far below.", "The calculation leaves out spin–orbit coupling, which is strong on Rh, and can change or remove the moments, and with them the order and any gap.", "r²SCAN can give a metal moments that are too large, or that the real one lacks, and can choose the wrong order."], "caution": "Some of these results are doubtful; see the notes after them.", "values": {"formation_energy_eV_per_atom": -0.205, "energy_above_hull_meV_per_atom": 20, "cohesive_energy_eV_per_atom": 4.91, "band_gap_eV": 0.0, "states_at_fermi_level_per_eV_per_atom": 0.62, "unenhanced_sommerfeld_coefficient_mJ_per_K2_per_mol_of_atoms": 1.47, "density_g_per_cm3": 9.77, "volume_Å3_per_atom": 13.58, "magnetic_order": "ferromagnetic", "kind_of_order_is_decided_in_this_method": true, "net_moment_μB_per_formula_unit": 8.18, "dimensions_of_bonding": 3, "is_polar": false, "nearest_neighbours_Å": {"Co–Rh": 2.6, "Mn–Rh": 2.6}, "neighbours": {"Mn": "8 Rh at 2.60 Å, 2 Mn at 3.00 Å and 4 Co at 3.01 Å", "Co": "8 Rh at 2.60 Å, 2 Co at 3.00 Å and 4 Mn at 3.01 Å", "Rh": "4 Mn at 2.60 Å, 4 Co at 2.60 Å and 6 Rh (2 at 3.00 and 4 at 3.01 Å)"}, "lowest_mixture_of_other_formulas": [{"formula": "MnRh", "space_group": "Pm-3m", "share_of_atoms": 0.488, "formation_energy_eV_per_atom": -0.42, "structure_is_from": "the Materials Project"}, {"formula": "Co7Rh6", "space_group": "R-3m", "share_of_atoms": 0.464, "formation_energy_eV_per_atom": -0.029, "structure_is_from": "our own calculations"}, {"formula": "MnRh7", "space_group": "Fm-3m", "share_of_atoms": 0.048, "formation_energy_eV_per_atom": -0.129, "structure_is_by_analogy": true}], "energy_above_that_mixture_meV_per_atom": 20}, "structure": {"cell": {"a": 4.255, "c": 3}, "sites": [["Mn", "1a", 0, 0, 0], ["Co", "1c", 0.5, 0.5, 0], ["Rh", "2e", 0, 0.5, 0.5]], "relaxed_in": "r²SCAN", "before_relaxation": {"source": "a calculated one from the Alexandria database", "space_group": "P4/mmm", "cell": {"a": 3.805, "c": 3.598}, "sites": [["Mn", "1a", 0, 0, 0], ["Co", "1c", 0.5, 0.5, 0], ["Rh", "2e", 0, 0.5, 0.5]]}}, "notes_on_the_results": {"notes": ["The crystal's relaxation moved far from the starting structure."]}, "run_times": {"relaxation_and_ground_state": ["The learned potential PET-OMat, first guess at the structure, which DFT may not use (4 atoms): 8 s on 4 vCPUs (AMD EPYC).", "r²SCAN single point, 22 runs (spin-polarised): from 5 s (4 atoms, 784 k-points, light settings) to 38 s (16 atoms, 200 k-points, light settings) on 4 vCPUs, summing to 6.9 min.", "r²SCAN single point (8 atoms, 800 k-points, spin-polarised): 12 s on 16 vCPUs (AMD EPYC).", "r²SCAN relaxation, 2 runs (4 atoms, spin-polarised): 18 s (686 k-points, 5 steps) and 27 s (768 k-points, 10 steps) on 4 vCPUs (AMD EPYC).", "r²SCAN relaxation, 4 runs (spin-polarised): from 29 s (8 atoms, 360 k-points, 6 steps) to 51 s (8 atoms, 324 k-points, 7 steps) on 16 vCPUs (Intel Xeon), summing to 2.6 min.", "r²SCAN single point with band energies (4 atoms, 3,630 k-points, bands at 354 k-points, spin-polarised): 11 s on 16 vCPUs (AMD EPYC).", "Together these used 80 vCPU-minutes."]}}